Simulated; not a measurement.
{"material": "amorphous SiO₂/largely crystalline HfO₂ with an oxide layer of 50% In and 50% Na", "family": "dipole layers between amorphous silica and largely crystalline hafnia", "design": {"dopant": "Na", "codopant": "In", "share": 50}, "added_cations_1e14_per_cm2": {"In": 3.63, "Na": 3.63}, "method": "Learned potentials made this structure. NEP89 quenched the two films, and PET-MAD relaxed them, and then, with every mass set to 25 u, melted the middle of the stack at 5000 K, held it at 3200 K for 4.5 ps, cooled it to 1400 K in 9 ps and then to 100 K, and relaxed it. r²SCAN at 500 eV (PAW, Γ point, dipole correction) then relaxed it for up to 12 steps, towards 0.12 eV/Å. Atoms tagged 0 stayed where the potentials put them, and those tagged 2 moved as one body. The undoped stacks' and crystalline oxides' values were calculated beforehand in the DFT code, with the same PAW files. A threshold shift is the vacuum step of a blank, which is the same stack with a layer of HfO₂, less this stack's.", "check_against_measurements": "This method missed its check: for six elements, differences between mean shifts were 0.32 V off, where 0.25 was allowed and predicting no change gives 0.44. That supports a large change's direction, and not its size. The other quantities are unchecked. No measured shift was compared for In. No measured shift was compared for Na.", "limits": "There is no silicon channel, gate metal or fixed charge, and the layer was put at the interface by hand. The potentials have no explicit long-range electrostatics. PET-MAD's energies favour large dipoles more than r²SCAN's do, so it probably exaggerates differences between layers. The slab's free faces can set its gap. The melt's height is fixed by an assumed volume for each oxide, which the added thickness mostly repeats.", "note": "This is one small glass. Its step scatters from glass to glass by 0.6 to 1.2 V, depending on the layer, so only the mean of many is a prediction. A state's shares are as the DFT code divides it among the atoms, and another division would give other shares.", "zero_of_the_shifts": "The blank only adds HfO₂ to HfO₂, which should shift nothing, yet its vacuum step lies 0.26 ± 0.05 V from that of the stack with no layer, for an unknown cause. So the zero of these shifts is unsure by about that much, and those from the blank were mostly more negative than the measured ones.", "threshold_shift_of_all_cells_V": {"mean": -0.918, "standard_error": 0.085, "cells": 128, "mean_from_the_stack_with_no_layer": -0.653}, "r2SCAN": {"vacuum_step_hafnia_less_silica_eV": -0.691, "slab_gap_eV": 3.081, "highest_filled_state_shares": {"O": 0.95, "Si": 0.0, "Hf": 0.04, "In": 0.0, "Na": 0.0}, "lowest_empty_state_shares": {"O": 0.47, "Si": 0.0, "Hf": 0.11, "In": 0.4, "Na": 0.01}, "threshold_shift_V": -0.902, "largest_force_left_eV_per_angstrom": 0.074, "dopants": {"In": {"effective_coordination_number": 4.34, "oxygen_bond_angstrom": 2.108, "share_of_its_oxygens_on_Si": 0.4, "share_of_its_oxygens_on_Hf": 0.6}, "Na": {"effective_coordination_number": 3.72, "oxygen_bond_angstrom": 2.348, "share_of_its_oxygens_on_Si": 0.38, "share_of_its_oxygens_on_Hf": 0.75}}, "Si_O_Si_bridges": 42, "oxygens_on_one_Si": 12, "O_O_bonds": 0}, "structure_from_the_learned_potentials": {"cell_angstrom": [10.5, 10.5, 28.0], "elements": "O O O Si O Si O Si O O O Si Si O Si O Si O O Si O O O Si Si O O O Si Si O Si O Si O Si O Si O Si O O Si O Si O O O O Si O O O O O O O O O O Si O Si O Si O O O O O Si O O O O O Hf O Hf Hf Hf Hf O O O O Hf O O Hf O O Hf O O Hf O O Hf O O O Hf O O O O Hf O Hf Hf O O O Hf O Hf O Hf O Hf O O Hf O O O O O O O O O O Hf Hf O Hf O Hf O O Hf O In In In O Na O Na Na O O O O O O Na In", "tags": "0001011001011100000101101101110001101010100110110100101011000011010100011111211122112121222222122211211121212212221112121112222121121121221221121111111111111111", "positions_angstrom": [[5.747, 2.725, 7.375], [1.735, 3.892, 5.406], [0.318, 4.396, 7.553], [6.281, 3.004, 8.888], [6.294, 5.914, 7.235], [4.631, 3.553, 11.28], [1.537, 3.723, 9.622], [0.259, 4.372, 5.926], [9.318, 0.576, 5.145], [10.218, 10.152, 15.293], [5.131, 6.697, 5.139], [0.64, 8.85, 15.655], [0.691, 4.96, 9.001], [0.71, 2.09, 11.726], [8.843, 1.992, 5.805], [10.344, 5.91, 5.522], [7.461, 5.685, 8.337], [9.013, 8.357, 5.785], [1.593, 8.544, 7.509], [6.59, 9.156, 12.902], [6.5, 4.325, 5.184], [5.777, 8.929, 9.326], [9.837, 9.848, 12.002], [5.953, 2.95, 5.786], [1.614, 7.995, 9.02], [6.321, 8.074, 11.663], [3.918, 0.04, 8.372], [9.98, 5.223, 10.059], [10.306, 5.472, 11.657], [4.296, 8.978, 8.692], [9.634, 3.344, 5.315], [9.035, 6.769, 5.987], [1.346, 0.962, 8.177], [1.624, 3.275, 11.179], [5.701, 2.528, 12.015], [6.416, 5.857, 5.606], [0.498, 8.753, 9.881], [2.049, 9.017, 6.026], [6.569, 1.625, 9.765], [10.226, 0.905, 8.208], [7.065, 6.58, 9.636], [4.352, 7.884, 7.478], [3.193, 3.701, 6.134], [1.511, 6.376, 8.969], [6.932, 8.119, 10.14], [0.735, 9.336, 5.169], [3.108, 8.344, 9.672], [4.441, 4.917, 12.04], [9.304, 1.963, 7.374], [5.975, 1.074, 11.234], [8.743, 6.346, 7.559], [9.842, 10.011, 7.481], [1.199, 4.632, 11.998], [4.4, 3.028, 5.221], [8.348, 8.851, 10.032], [3.531, 5.275, 6.615], [5.121, 3.772, 9.742], [3.176, 2.746, 11.275], [7.236, 1.981, 5.47], [2.794, 10.474, 6.134], [9.833, 9.723, 5.881], [7.792, 6.409, 5.031], [9.721, 9.633, 10.425], [9.05, 5.102, 12.577], [3.943, 6.858, 6.242], [9.736, 0.623, 9.722], [7.516, 4.09, 8.654], [0.07, 7.04, 11.995], [2.828, 7.73, 5.428], [3.059, 2.506, 7.257], [2.815, 0.906, 7.486], [4.541, 0.343, 11.303], [0.237, 7.712, 14.573], [3.413, 4.403, 16.041], [1.143, 1.74, 14.669], [3.523, 5.888, 18.496], [0.625, 5.831, 22.538], [1.86, 10.193, 12.855], [9.967, 1.683, 16.016], [0.731, 2.269, 18.829], [2.376, 8.495, 21.434], [7.624, 5.832, 22.538], [8.378, 2.707, 16.801], [9.079, 1.721, 14.183], [7.626, 7.084, 20.955], [8.224, 5.636, 18.436], [9.374, 8.495, 21.437], [5.92, 8.133, 19.316], [7.623, 4.36, 21.151], [5.872, 3.244, 21.44], [0.624, 9.61, 21.151], [9.373, 4.684, 22.966], [7.626, 0.579, 22.544], [7.622, 1.833, 20.963], [3.861, 0.802, 15.034], [0.625, 0.578, 22.545], [5.879, 9.932, 22.966], [2.375, 4.682, 22.968], [2.773, 2.467, 15.67], [2.38, 3.364, 19.307], [7.627, 9.613, 21.147], [6.048, 4.738, 17.188], [7.684, 3.736, 18.344], [0.975, 2.818, 16.902], [5.87, 1.876, 22.917], [8.164, 5.766, 15.221], [2.373, 7.124, 22.906], [0.605, 9.515, 18.765], [5.874, 7.127, 22.908], [4.123, 5.831, 22.536], [4.149, 9.372, 15.656], [4.121, 4.358, 21.148], [9.372, 9.93, 22.969], [9.376, 1.874, 22.917], [3.76, 5.137, 14.004], [9.375, 8.592, 19.345], [6.485, 6.292, 16.013], [2.372, 1.872, 22.919], [0.06, 0.857, 13.135], [5.872, 4.686, 22.962], [4.264, 4.131, 18.01], [3.898, 2.206, 17.397], [4.271, 9.812, 17.668], [2.372, 3.241, 21.443], [0.624, 7.083, 20.953], [4.125, 7.084, 20.953], [2.377, 9.929, 22.964], [5.846, 3.262, 19.231], [9.377, 7.125, 22.91], [10.18, 0.644, 17.869], [1.908, 0.577, 19.026], [0.624, 1.831, 20.961], [2.329, 8.443, 19.284], [3.367, 3.088, 13.827], [9.372, 3.244, 21.442], [4.111, 7.767, 18.524], [4.122, 1.832, 20.961], [5.877, 8.495, 21.434], [9.465, 3.202, 19.308], [4.127, 0.579, 22.544], [4.129, 9.611, 21.15], [5.533, 5.713, 14.398], [7.795, 7.495, 18.778], [0.624, 4.358, 21.151], [3.926, 0.901, 18.987], [3.473, 1.044, 12.935], [1.546, 8.166, 12.941], [2.242, 9.04, 15.412], [4.271, 6.999, 11.387], [0.446, 8.382, 17.17], [7.999, 9.631, 15.66], [7.895, 3.72, 13.991], [5.355, 9.272, 13.965], [6.951, 0.098, 12.121], [7.835, 8.577, 13.729], [2.998, 6.832, 13.346], [7.364, 7.936, 16.928], [4.667, 7.544, 16.534], [1.301, 5.753, 19.174], [8.994, 6.871, 13.736]]}, "structure_after_r2SCAN": {"cell_angstrom": [10.5, 10.5, 28.0], "elements": "O O O Si O Si O Si O O O Si Si O Si O Si O O Si O O O Si Si O O O Si Si O Si O Si O Si O Si O Si O O Si O Si O O O O Si O O O O O O O O O O Si O Si O Si O O O O O Si O O O O O Hf O Hf Hf Hf Hf O O O O Hf O O Hf O O Hf O O Hf O O Hf O O O Hf O O O O Hf O Hf Hf O O O Hf O Hf O Hf O Hf O O Hf O O O O O O O O O O Hf Hf O Hf O Hf O O Hf O In In In O Na O Na Na O O O O O O Na In", "tags": "0001011001011100000101101101110001101010100110110100101011000011010100011111211122112121222222122211211121212212221112121112222121121121221221121111111111111111", "positions_angstrom": [[5.747, 2.725, 7.375], [1.735, 3.892, 5.406], [0.318, 4.396, 7.553], [6.273, 3.033, 8.88], [6.294, 5.914, 7.235], [4.738, 3.724, 11.292], [1.624, 3.804, 9.6], [0.259, 4.372, 5.926], [9.318, 0.576, 5.145], [10.556, 10.467, 15.248], [5.131, 6.697, 5.139], [0.906, 9.124, 15.623], [0.714, 4.995, 8.99], [0.784, 2.21, 11.672], [8.843, 1.992, 5.805], [10.344, 5.91, 5.522], [7.461, 5.685, 8.337], [9.013, 8.357, 5.785], [1.593, 8.544, 7.509], [6.718, 9.311, 12.868], [6.5, 4.325, 5.184], [5.806, 8.928, 9.315], [9.992, 9.948, 12.031], [5.953, 2.95, 5.786], [1.635, 8.026, 9.026], [6.408, 8.193, 11.673], [3.918, 0.04, 8.372], [10.021, 5.27, 10.068], [10.375, 5.572, 11.657], [4.322, 8.986, 8.682], [9.634, 3.344, 5.315], [9.035, 6.769, 5.987], [1.346, 0.962, 8.177], [1.704, 3.404, 11.168], [5.811, 2.678, 11.984], [6.416, 5.857, 5.606], [0.548, 8.817, 9.891], [2.049, 9.017, 6.026], [6.592, 1.671, 9.738], [10.226, 0.905, 8.208], [7.107, 6.62, 9.629], [4.352, 7.884, 7.478], [3.193, 3.701, 6.134], [1.518, 6.416, 8.947], [6.992, 8.162, 10.145], [0.735, 9.336, 5.169], [3.134, 8.368, 9.667], [4.66, 5.134, 11.986], [9.304, 1.963, 7.374], [6.044, 1.203, 11.239], [8.743, 6.346, 7.559], [9.842, 10.011, 7.481], [1.279, 4.761, 11.97], [4.4, 3.028, 5.221], [8.417, 8.889, 10.078], [3.531, 5.275, 6.615], [5.132, 3.838, 9.712], [3.266, 2.941, 11.343], [7.236, 1.981, 5.47], [2.794, 10.474, 6.134], [9.833, 9.723, 5.881], [7.792, 6.409, 5.031], [9.782, 9.696, 10.467], [9.142, 5.238, 12.612], [3.943, 6.858, 6.242], [9.746, 0.659, 9.724], [7.516, 4.09, 8.654], [0.164, 7.149, 11.989], [2.828, 7.73, 5.428], [3.059, 2.506, 7.257], [2.815, 0.906, 7.486], [4.61, 0.49, 11.358], [0.416, 7.989, 14.569], [3.644, 4.825, 15.979], [1.355, 2.114, 14.549], [3.818, 6.359, 18.452], [0.936, 6.394, 22.453], [1.993, 10.397, 12.871], [10.233, 2.07, 15.975], [1.027, 2.784, 18.751], [2.687, 9.058, 21.349], [7.935, 6.395, 22.453], [8.689, 3.197, 16.699], [9.216, 1.862, 14.208], [7.937, 7.647, 20.87], [8.448, 6.165, 18.364], [9.685, 9.058, 21.352], [6.241, 8.685, 19.234], [7.934, 4.923, 21.066], [6.183, 3.807, 21.355], [0.935, 10.173, 21.066], [9.684, 5.247, 22.881], [7.937, 1.142, 22.459], [7.933, 2.396, 20.878], [4.008, 1.123, 15.037], [0.936, 1.142, 22.46], [6.19, 10.495, 22.881], [2.686, 5.245, 22.883], [3.006, 2.87, 15.629], [2.666, 3.888, 19.203], [7.938, 10.176, 21.062], [6.312, 5.176, 17.071], [7.977, 4.249, 18.241], [1.24, 3.253, 16.794], [6.18, 2.439, 22.832], [8.424, 6.05, 15.265], [2.684, 7.687, 22.821], [0.911, 9.998, 18.697], [6.185, 7.69, 22.823], [4.434, 6.394, 22.451], [4.374, 9.707, 15.637], [4.432, 4.921, 21.063], [9.683, 10.494, 22.884], [9.687, 2.437, 22.832], [4.035, 5.477, 13.967], [9.659, 9.15, 19.267], [6.756, 6.756, 15.947], [2.683, 2.435, 22.834], [0.208, 1.021, 13.159], [6.183, 5.249, 22.877], [4.535, 4.604, 17.934], [4.192, 2.66, 17.323], [4.504, 10.241, 17.62], [2.683, 3.804, 21.358], [0.935, 7.646, 20.868], [4.436, 7.647, 20.868], [2.688, 10.492, 22.879], [6.151, 3.797, 19.157], [9.688, 7.688, 22.825], [10.466, 1.113, 17.802], [2.197, 1.091, 18.943], [0.935, 2.394, 20.876], [2.634, 8.955, 19.221], [3.659, 3.428, 13.823], [9.683, 3.807, 21.357], [4.416, 8.232, 18.529], [4.432, 2.396, 20.876], [6.188, 9.058, 21.349], [9.77, 3.749, 19.212], [4.438, 1.142, 22.459], [4.44, 10.174, 21.065], [5.766, 6.21, 14.332], [8.095, 8.042, 18.678], [0.935, 4.922, 21.066], [4.224, 1.357, 18.921], [3.564, 1.29, 12.97], [1.642, 8.375, 12.864], [2.51, 9.236, 15.367], [4.359, 7.213, 11.357], [0.731, 8.76, 17.17], [8.263, 10.094, 15.435], [8.098, 3.956, 14.214], [5.516, 9.531, 13.937], [7.074, 0.231, 12.06], [7.968, 8.744, 13.697], [3.097, 7.041, 13.248], [7.684, 8.421, 16.81], [4.979, 7.96, 16.55], [1.553, 6.325, 19.028], [9.193, 7.076, 13.715]]}, "run_times": ["melt and quench of 2 cells with the learned potential PET-MAD, 64 runs (160 atoms): 1,886 to 6,805 s each on 4 vCPUs (AMD EPYC, Intel Xeon).", "r²SCAN relaxation, 128 runs (160 atoms): 115 to 591 s each on 16 vCPUs (AMD EPYC, Intel Xeon).", "HSE06 single point, 4 runs (160 atoms): 429 to 851 s each on 16 vCPUs (AMD EPYC, Intel Xeon)."]}